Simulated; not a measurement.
{"material": "amorphous SiO₂/largely crystalline HfO₂ with an oxide layer of Bi, at 3.6×10¹⁴ cations/cm²", "family": "thinner and thicker dipole layers between amorphous silica and largely crystalline hafnia", "design": {"dopant": "Bi", "codopant": null, "share": 50, "cations": 4}, "added_cations_1e14_per_cm2": {"Bi": 3.63}, "method": "Learned potentials made this structure. NEP89 quenched the two films, and PET-MAD relaxed them, and then, with every mass set to 25 u, melted the middle of the stack at 5000 K, held it at 3200 K for 4.5 ps, cooled it to 1400 K in 9 ps and then to 100 K, and relaxed it. r²SCAN at 500 eV (PAW, Γ point, dipole correction) then relaxed it for up to 12 steps, towards 0.12 eV/Å. Atoms tagged 0 stayed where the potentials put them, and those tagged 2 moved as one body. The undoped stacks' and crystalline oxides' values were calculated beforehand in the DFT code, with the same PAW files. A threshold shift is the vacuum step of a blank, which is the same stack with a layer of HfO₂, less this stack's. The blank's layer has as many cations as this one. What HSE06 adds to the blank is taken from a blank with eight. No cell was tested for whether bonds still join the silica to the hafnia.", "check_against_measurements": "At this dose the method failed its check. With La, Al and Y, mean shifts from the blank were 0.165 V off, where predicting no shift gives 0.166, though the three came out in the measured order. From the stack with no layer, which wasn't the check's zero, they were 0.05 V off. The measured values were interpolated or scaled from other doses, and the other elements and quantities are unchecked at this one. No measured shift was compared for Bi.", "limits": "There is no silicon channel, gate metal or fixed charge, and the layer was put at the interface by hand. The potentials have no explicit long-range electrostatics. PET-MAD's energies favour large dipoles more than r²SCAN's do, so it probably exaggerates differences between layers. The slab's free faces can set its gap. The melt's height is fixed by an assumed volume for each oxide, which the added thickness mostly repeats.", "note": "This is one small glass. Its step scatters from glass to glass by 0.6 to 1.2 V, depending on the layer, so only the mean of many is a prediction. A state's shares are as the DFT code divides it among the atoms, and another division would give other shares.", "zero_of_the_shifts": "The blank only adds HfO₂ to HfO₂, which should shift nothing, yet its vacuum step lies 0.21 ± 0.05 V from that of the stack with no layer, for an unknown cause. So the zero of these shifts is unsure by about that much, and those from the blank were mostly more negative than the measured ones.", "threshold_shift_of_all_cells_V": {"mean": -0.483, "standard_error": 0.069, "cells": 128, "mean_from_the_stack_with_no_layer": -0.269}, "r2SCAN": {"vacuum_step_hafnia_less_silica_eV": -1.397, "slab_gap_eV": 3.595, "highest_filled_state_shares": {"O": 0.84, "Si": 0.03, "Hf": 0.01, "Bi": 0.11}, "lowest_empty_state_shares": {"O": 0.43, "Si": 0.01, "Hf": 0.12, "Bi": 0.44}, "threshold_shift_V": 0.042, "largest_force_left_eV_per_angstrom": 0.098, "dopants": {"Bi": {"effective_coordination_number": 4.93, "oxygen_bond_angstrom": 2.294, "share_of_its_oxygens_on_Si": 0.39, "share_of_its_oxygens_on_Hf": 0.78}}, "Si_O_Si_bridges": 43, "oxygens_on_one_Si": 10, "O_O_bonds": 0}, "structure_from_the_learned_potentials": {"cell_angstrom": [10.5, 10.5, 28.0], "elements": "O O O O O O Si Si O Si Si O Si Si O O O Si O O O O O Si O Si O O O O O O Si O O Si Si Si O Si O O O O Si O O O Si O O Si Si Si O Si O O O Si O Si O O O Si O O O Si O O O Hf O Hf O O Hf O O O O O Hf Hf O O O O O O Hf O Hf O O O O Hf O O O O O O Hf Hf Hf Hf O O Hf O O O Hf Hf O O O Hf O O O Hf Hf Hf O Hf O O O Hf Hf O O Hf O O O O O Hf Bi O O O O O Bi Bi Bi O", "tags": "0100101101011100000011111000011001011101100101010000111000100011111111112112211222121222121121121111222111121211222221222121222221211211121121111111111111", "positions_angstrom": [[6.141, 8.973, 7.357], [10.317, 3.678, 11.958], [9.391, 1.949, 9.116], [10.166, 5.298, 6.31], [0.888, 7.886, 10.056], [6.963, 2.756, 8.469], [8.33, 3.204, 9.241], [0.253, 9.655, 14.008], [1.742, 6.793, 5.538], [4.823, 8.945, 10.483], [8.683, 5.002, 6.917], [9.131, 7.19, 11.193], [8.728, 3.645, 12.232], [5.343, 2.049, 14.96], [5.403, 3.307, 6.511], [3.148, 7.397, 7.715], [1.824, 9.548, 8.04], [3.17, 6.574, 6.311], [3.683, 3.306, 8.489], [4.172, 9.455, 9.106], [8.646, 0.248, 11.112], [8.289, 2.62, 13.374], [7.701, 8.516, 14.936], [3.489, 3.495, 10.156], [4.613, 7.303, 10.423], [0.199, 6.823, 6.061], [8.494, 9.266, 6.633], [4.538, 7.1, 5.582], [6.724, 8.22, 5.061], [4.225, 10.011, 11.628], [2.034, 3.948, 13.306], [7.877, 6.436, 6.695], [0.592, 8.653, 8.627], [2.026, 4.056, 10.595], [10.077, 9.801, 9.11], [9.046, 0.419, 9.546], [0.218, 7.48, 11.502], [6.643, 8.593, 13.71], [7.638, 0.006, 8.871], [7.801, 6.427, 11.699], [6.432, 9.142, 10.633], [3.407, 5.007, 6.562], [8.854, 4.558, 8.49], [0.927, 6.093, 12.002], [5.357, 8.448, 6.0], [8.241, 5.162, 12.629], [4.016, 9.436, 6.342], [6.164, 1.21, 11.265], [8.147, 7.855, 5.851], [7.968, 3.675, 6.231], [6.979, 1.038, 6.524], [7.304, 10.127, 7.344], [4.657, 1.113, 11.882], [5.318, 5.872, 9.971], [6.288, 3.381, 15.238], [4.506, 4.257, 7.478], [0.11, 7.644, 7.463], [5.345, 5.358, 8.391], [5.184, 8.383, 14.333], [3.329, 9.028, 7.79], [9.567, 7.525, 5.083], [6.842, 2.643, 6.859], [8.017, 3.393, 10.795], [6.964, 9.984, 12.99], [6.493, 0.929, 15.378], [7.099, 10.404, 11.444], [4.55, 4.635, 10.687], [4.773, 10.365, 17.321], [6.859, 6.003, 10.459], [1.249, 4.463, 11.997], [0.247, 8.636, 12.669], [4.71, 1.621, 13.452], [10.323, 3.463, 22.937], [3.248, 9.032, 17.702], [8.794, 5.138, 17.135], [10.321, 10.153, 21.411], [5.071, 9.035, 21.124], [6.846, 5.139, 19.095], [5.097, 6.504, 18.777], [5.071, 6.313, 20.925], [5.072, 3.783, 21.115], [6.819, 3.464, 22.934], [3.254, 2.322, 19.103], [8.571, 9.038, 21.119], [4.97, 1.139, 18.835], [6.821, 4.902, 21.405], [10.324, 6.269, 22.877], [10.319, 1.02, 22.888], [5.454, 2.848, 17.975], [1.57, 9.033, 21.12], [10.305, 5.115, 19.243], [3.345, 5.07, 19.26], [1.57, 7.561, 22.508], [3.246, 10.334, 19.327], [3.391, 3.68, 17.64], [8.572, 3.788, 21.122], [9.513, 0.232, 14.141], [10.062, 2.83, 15.622], [8.898, 0.026, 17.034], [6.799, 4.164, 17.056], [5.079, 1.062, 20.927], [8.571, 6.316, 20.922], [3.318, 8.709, 22.939], [6.853, 0.242, 19.153], [1.604, 4.974, 17.31], [1.691, 7.767, 17.236], [8.493, 1.598, 15.064], [1.571, 2.314, 22.513], [8.61, 6.493, 18.775], [5.07, 7.562, 22.511], [1.631, 10.308, 17.298], [1.672, 2.528, 17.17], [10.323, 4.9, 21.405], [3.322, 6.266, 22.88], [1.576, 6.31, 20.922], [10.319, 8.71, 22.936], [3.321, 10.147, 21.41], [10.475, 9.01, 17.377], [6.82, 6.27, 22.88], [6.822, 8.711, 22.937], [8.572, 1.068, 20.928], [1.548, 1.194, 18.781], [1.573, 3.781, 21.118], [6.809, 6.012, 15.772], [3.322, 3.461, 22.936], [3.322, 4.899, 21.406], [8.57, 7.566, 22.507], [5.073, 2.316, 22.51], [3.324, 1.019, 22.88], [8.694, 1.131, 18.727], [1.567, 1.061, 20.93], [6.79, 7.683, 18.779], [3.383, 7.622, 19.142], [6.821, 10.153, 21.412], [10.395, 3.75, 17.448], [10.362, 7.637, 18.97], [4.759, 7.729, 16.963], [8.572, 2.315, 22.514], [4.845, 5.154, 17.173], [10.336, 2.385, 18.93], [6.826, 1.021, 22.888], [10.328, 10.349, 19.218], [3.738, 2.103, 10.974], [1.578, 6.416, 18.784], [1.774, 2.178, 14.702], [3.938, 2.45, 15.769], [8.15, 2.614, 17.433], [8.779, 7.742, 17.102], [6.956, 7.312, 12.756], [0.053, 8.68, 15.313], [6.793, 9.236, 17.027], [4.816, 6.46, 15.216], [8.814, 6.714, 15.243], [1.581, 0.082, 14.034]]}, "structure_after_r2SCAN": {"cell_angstrom": [10.5, 10.5, 28.0], "elements": "O O O O O O Si Si O Si Si O Si Si O O O Si O O O O O Si O Si O O O O O O Si O O Si Si Si O Si O O O O Si O O O Si O O Si Si Si O Si O O O Si O Si O O O Si O O O Si O O O Hf O Hf O O Hf O O O O O Hf Hf O O O O O O Hf O Hf O O O O Hf O O O O O O Hf Hf Hf Hf O O Hf O O O Hf Hf O O O Hf O O O Hf Hf Hf O Hf O O O Hf Hf O O Hf O O O O O Hf Bi O O O O O Bi Bi Bi O", "tags": "0100101101011100000011111000011001011101100101010000111000100011111111112112211222121222121121121111222111121211222221222121222221211211121121111111111111", "positions_angstrom": [[6.141, 8.973, 7.357], [10.322, 3.531, 11.96], [9.391, 1.949, 9.116], [10.166, 5.298, 6.31], [0.921, 7.798, 9.98], [6.963, 2.756, 8.469], [8.331, 3.197, 9.231], [0.316, 9.407, 13.857], [1.742, 6.793, 5.538], [4.848, 8.868, 10.441], [8.683, 5.002, 6.917], [9.18, 6.946, 11.044], [8.734, 3.496, 12.223], [5.376, 1.871, 14.799], [5.403, 3.307, 6.511], [3.148, 7.397, 7.715], [1.824, 9.548, 8.04], [3.17, 6.574, 6.311], [3.683, 3.306, 8.489], [4.172, 9.455, 9.106], [8.656, 0.208, 11.099], [8.294, 2.432, 13.318], [7.819, 8.297, 14.748], [3.477, 3.42, 10.132], [4.628, 7.237, 10.406], [0.199, 6.823, 6.061], [8.494, 9.266, 6.633], [4.538, 7.1, 5.582], [6.724, 8.22, 5.061], [4.244, 9.904, 11.593], [2.075, 3.817, 13.238], [7.877, 6.436, 6.695], [0.592, 8.653, 8.627], [1.987, 3.904, 10.534], [10.077, 9.801, 9.11], [9.05, 0.419, 9.542], [0.249, 7.288, 11.378], [6.702, 8.434, 13.586], [7.638, 0.006, 8.871], [7.843, 6.251, 11.607], [6.458, 9.06, 10.552], [3.407, 5.007, 6.562], [8.854, 4.558, 8.49], [0.973, 5.935, 11.913], [5.357, 8.448, 6.0], [8.258, 5.029, 12.62], [4.016, 9.436, 6.342], [6.167, 1.114, 11.179], [8.147, 7.855, 5.851], [7.968, 3.675, 6.231], [6.979, 1.038, 6.524], [7.304, 10.127, 7.344], [4.658, 1.004, 11.773], [5.303, 5.796, 9.973], [6.22, 3.261, 15.016], [4.506, 4.257, 7.478], [0.11, 7.644, 7.463], [5.345, 5.358, 8.391], [5.266, 8.176, 14.243], [3.329, 9.028, 7.79], [9.567, 7.525, 5.083], [6.842, 2.643, 6.859], [8.007, 3.329, 10.785], [6.965, 9.862, 12.917], [6.535, 0.786, 15.215], [7.111, 10.319, 11.382], [4.503, 4.579, 10.692], [4.808, 10.035, 17.057], [6.857, 5.832, 10.415], [1.259, 4.308, 11.952], [0.257, 8.436, 12.519], [4.689, 1.491, 13.33], [10.385, 3.06, 22.673], [3.295, 8.691, 17.452], [8.88, 4.837, 16.876], [10.384, 9.751, 21.148], [5.134, 8.632, 20.86], [6.915, 4.777, 18.84], [5.131, 6.148, 18.543], [5.133, 5.91, 20.661], [5.134, 3.381, 20.851], [6.882, 3.061, 22.67], [3.326, 1.964, 18.844], [8.634, 8.636, 20.855], [5.038, 0.798, 18.572], [6.884, 4.499, 21.141], [10.386, 5.867, 22.613], [10.382, 0.617, 22.624], [5.56, 2.519, 17.763], [1.633, 8.631, 20.856], [10.363, 4.742, 18.988], [3.419, 4.717, 19.017], [1.633, 7.158, 22.245], [3.311, 9.971, 19.073], [3.455, 3.339, 17.394], [8.635, 3.386, 20.859], [9.588, -0.02, 13.945], [10.185, 2.513, 15.378], [8.995, -0.247, 16.768], [6.87, 3.871, 16.84], [5.141, 0.66, 20.664], [8.634, 5.913, 20.658], [3.381, 8.307, 22.675], [6.919, -0.111, 18.882], [1.676, 4.633, 17.07], [1.736, 7.423, 17.003], [8.575, 1.289, 14.943], [1.634, 1.912, 22.249], [8.678, 6.15, 18.537], [5.133, 7.16, 22.248], [1.693, 9.977, 17.056], [1.722, 2.188, 16.939], [10.386, 4.497, 21.142], [3.384, 5.864, 22.617], [1.638, 5.908, 20.659], [10.382, 8.308, 22.672], [3.384, 9.745, 21.147], [10.54, 8.68, 17.177], [6.883, 5.867, 22.616], [6.884, 8.309, 22.673], [8.635, 0.666, 20.664], [1.616, 0.848, 18.534], [1.636, 3.379, 20.855], [6.9, 5.796, 15.619], [3.385, 3.058, 22.672], [3.385, 4.497, 21.142], [8.633, 7.163, 22.243], [5.135, 1.913, 22.246], [3.386, 0.616, 22.616], [8.758, 0.8, 18.468], [1.63, 0.659, 20.666], [6.836, 7.315, 18.562], [3.429, 7.276, 18.905], [6.884, 9.751, 21.148], [10.461, 3.419, 17.218], [10.434, 7.273, 18.761], [4.803, 7.385, 16.744], [8.634, 1.913, 22.25], [4.892, 4.838, 16.926], [10.398, 2.029, 18.684], [6.888, 0.618, 22.624], [10.371, 9.988, 18.963], [3.741, 1.998, 10.882], [1.644, 6.066, 18.538], [1.827, 1.901, 14.513], [3.977, 2.177, 15.647], [8.245, 2.307, 17.15], [8.836, 7.456, 16.915], [6.999, 7.195, 12.593], [0.109, 8.39, 15.126], [6.812, 8.857, 16.82], [4.928, 6.15, 14.966], [8.903, 6.465, 15.022], [1.665, -0.209, 13.902]]}, "run_times": ["melt and quench of 2 cells with the learned potential PET-MAD, 64 runs (154 atoms): 1,754 to 5,091 s each on 4 vCPUs (AMD EPYC, Intel Xeon).", "r²SCAN relaxation, 128 runs (154 atoms): 95 to 1,143 s each on 16 vCPUs (AMD EPYC, Intel Xeon).", "HSE06 single point, 4 runs (154 atoms): 344 to 1,081 s each on 16 vCPUs (AMD EPYC, Intel Xeon)."]}